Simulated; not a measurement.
{"formula": "FeSb", "space_group": "P6_3/mmc", "property": "relaxed structure and formation energy", "method": {"name": "r²SCAN", "program": "dft", "known_error": "On magnetic metals in our tests, it missed measured formation enthalpies by 0.08 eV per atom and volumes by 2% on average."}, "notes": ["A learned potential took the relaxation's first steps, and DFT finished it. No distortion of lower symmetry was looked for, except any that an order of spins or orbitals brings, so the crystal may be unstable against one.", "The values with spin–orbit coupling rest on a further run, with no atom moved and the spins started along c. All the others leave it out.", "The hull is built from a list of measured and predicted phases of these elements, in the same method. Most of those were relaxed by a learned potential and then loosely by DFT, which in a few left the potential's cell as it was.", "In our tests the cohesive energies of 22 transition metals missed by 0.4 eV per atom on average, and a compound carries its elements' errors in proportion.", "The states at the Fermi level are averaged over about 0.1 eV.", "r²SCAN puts the magnetic metals Cr, Fe and Co too low in energy beside many of their compounds, so one that has been made can seem unstable, most of all where that element is among its competing phases. In our tests, the formation energies of CoSb, Co₂P, Zr₂Co, HfCo₂, FeGe, FeSi and Cr₃Si lay about 0.1 to 0.2 eV per atom above measured ones, but those of Pt's alloys with Cr or Fe (CrPt₃, FePt, FePt₃ and Fe₃Pt) lay about as far below.", "r²SCAN can give a metal moments that are too large, or that the real one lacks, and can choose the wrong order."], "caution": "Some of these results are doubtful; see the notes after them.", "values": {"formation_energy_eV_per_atom": 0.09, "energy_above_hull_meV_per_atom": 90, "cohesive_energy_eV_per_atom": 3.52, "band_gap_eV": 0.0, "states_at_fermi_level_per_eV_per_atom": 0.51, "unenhanced_sommerfeld_coefficient_mJ_per_K2_per_mol_of_atoms": 1.21, "density_g_per_cm3": 7.99, "volume_Å3_per_atom": 18.46, "magnetic_order": "antiferromagnetic", "kind_of_order_is_decided_in_this_method": true, "net_moment_μB_per_formula_unit": 0.0, "formation_energy_with_spin_orbit_eV_per_atom": 0.092, "band_gap_with_spin_orbit_eV": 0.0, "states_at_fermi_level_with_spin_orbit_per_eV_per_atom": 0.49, "dimensions_of_bonding": 3, "is_polar": false, "nearest_neighbours_Å": {"Fe–Fe": 2.55, "Fe–Sb": 2.68}, "neighbours": {"Fe": "2 Fe at 2.55 Å and 6 Sb at 2.68 Å", "Sb": "6 Fe at 2.68 Å"}, "shortest_distances_of_other_pairs_Å": {"Sb–Sb": 3.48}, "lowest_mixture_of_other_formulas": [{"formula": "Fe", "share_of_atoms": 0.5}, {"formula": "Sb", "share_of_atoms": 0.5}], "energy_above_that_mixture_meV_per_atom": 90}, "measured": ["Measured: density 8.05 g/cm³ (hexagonal, X-ray diffraction).", "Measured: formation enthalpy -10 kJ/mol, or -0.052 eV/atom.", "Measured: formation enthalpy -10 kJ/mol (298 K)."], "structure": {"cell": {"a": 4.087, "c": 5.106}, "sites": [["Fe", "2a", 0, 0, 0], ["Sb", "2c", "1/3", "2/3", 0.25]], "relaxed_in": "r²SCAN", "before_relaxation": {"source": "a calculated one from the Materials Project", "space_group": "P6_3/mmc", "cell": {"a": 4.015, "c": 5.02}, "sites": [["Fe", "2a", 0, 0, 0], ["Sb", "2c", "1/3", "2/3", 0.25]]}}, "notes_on_the_results": {"notes": ["The formation energy is relative to ferromagnetic bcc Fe and rhombohedral Sb.", "Learned potentials relaxed some other structures of this formula and put them higher, and DFT didn't calculate them. The nearest is in space group Pnma, and is estimated to lie about 70 meV per atom higher.", "The relaxed crystal is itself among the listed phases, one from the Materials Project, and the Materials Project or the COD lists a sample in its space group.", "A non-collinear magnetic order, of which none was calculated, is likely to be lower.", "In its magnetic order, a distortion strains the crystal by up to 1.0% and shifts atoms by up to 0.04 Å, which is averaged out in the structure that is given."]}, "run_times": {"relaxation_and_ground_state": ["r²SCAN single point, 10 runs: from 5 s (4 atoms, 800 k-points, light settings) to 2.7 min (8 atoms, 432 k-points, spin-polarised, light settings) on 4 vCPUs, summing to 7.1 min.", "r²SCAN single point, 4 runs (spin-polarised): from 35 s (16 atoms, 288 k-points, light settings) to 2.0 min (16 atoms, 832 k-points) on 16 vCPUs, summing to 5.1 min.", "r²SCAN relaxation (4 atoms, 800 k-points, spin-polarised, 8 steps): 2.5 min on 4 vCPUs (AMD EPYC).", "r²SCAN relaxation, 6 runs (spin-polarised): from 32 s (8 atoms, 240 k-points, 4 steps) to 2.4 min (8 atoms, 252 k-points, 12 steps) on 16 vCPUs, summing to 7.9 min.", "r²SCAN single point with band energies (16 atoms, 832 k-points, bands at 162 k-points, spin-polarised): 3.4 min on 16 vCPUs (AMD EPYC).", "r²SCAN single point with density of states (16 atoms, 64 k-points, 512-point k-mesh for the density of states, spin-polarised): 33 s on 16 vCPUs (Intel Xeon).", "r²SCAN+SOC single point with density of states (16 atoms, 64 k-points, 512-point k-mesh for the density of states): 13 min on 16 vCPUs (AMD EPYC).", "Together these used 8.7 vCPU-hours."]}}